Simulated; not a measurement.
{"formula": "NdZnAsO", "space_group": "P4/nmm", "property": "Seebeck coefficient against doping and temperature", "of": {"carriers": "holes"}, "method": {"name": "Boltzmann equation at a constant relaxation time, on HSE06's bands without spin–orbit coupling, as our own script fitted them to its levels and r²SCAN's", "program": "Our DFT code and BoltzTraP2 26.3.1", "known_error": "In our only tests with gaps over 1 eV in r²SCAN, on three oxides and TiCoSb, whose gaps reach 2.2 eV, it fell short of all 14 measured coefficients, typically by a third. Those tests were with spin–orbit coupling."}, "notes": ["BoltzTraP2 interpolated the bands from 449 k-points that symmetry leaves distinct, and misses further points near the edges by about 2 meV.", "Each mass is that of one parabolic band with as many holes and the same conductivity or Seebeck coefficient.", "The values without an axis are for grains of all orientations side by side.", "While one sign of carrier conducts, the coefficient depends on how the relaxation time changes with energy, and not on its length. The second set of values has scattering in proportion to the density of states, which in doped crystals missed measurements by more, nearly always falling short, and sometimes had the wrong sign.", "The highest power factor is sought among the dopings of 10¹⁷ to 10²¹ per cm³ that give the coefficient the carriers' own sign, and leave the Fermi level within 0.5 eV of the gap.", "Doping only moves the Fermi level in the static crystal's bands, which is crude at 10²¹ per cm³. Phonon drag and polarons are left out, and whether the crystal can be so doped or so heated isn't calculated.", "The remaining notes are on the crystal's structure and ground state.", "Nd is calculated as trivalent, with its 4f electrons held in the core, so their moment and levels are left out. Its PAW file is pslibrary's, regenerated with an added f projector that was set by agreement with VASP.", "The gap in r²SCAN is typically 20 to 30% too narrow, by our tests."], "caution": "Some of these results are doubtful; see the notes after them.", "structure": {"origin_choice": 2, "cell": {"a": 4.038, "c": 9.046}, "sites": [["Nd", "2c", 0.25, 0.25, 0.3693], ["Zn", "2a", 0.75, 0.25, 0], ["As", "2c", 0.25, 0.25, 0.8274], ["O", "2b", 0.75, 0.25, 0.5]], "relaxed_in": "r²SCAN", "starting_structure": "a calculated one from the Materials Project"}, "values": {"net_doping_per_cm3": [1e+18, 1e+19, 1e+20, 1e+21], "seebeck_coefficient_microvolt_per_K": {"300 K": [575, 378, 189, 47], "600 K": [656, 458, 263, 85], "900 K": [698, 500, 302, 114]}, "seebeck_coefficient_with_scattering_by_density_of_states_microvolt_per_K": {"300 K": [527, 331, 148, 43], "600 K": [619, 422, 230, 76], "900 K": [670, 473, 278, 102]}, "seebeck_coefficient_by_axis_microvolt_per_K": {"a": {"300 K": [577, 379, 190, 48], "600 K": [659, 461, 265, 87], "900 K": [700, 502, 304, 115]}, "c": {"300 K": [555, 358, 164, 4], "600 K": [615, 416, 218, 34], "900 K": [652, 454, 256, 79]}}, "conductivity_over_relaxation_time_1e18_per_ohm_m_s": {"300 K": [0.069, 0.69, 6.7, 55], "600 K": [0.062, 0.62, 6.1, 53], "900 K": [0.057, 0.57, 5.6, 50]}, "conductivity_over_relaxation_time_by_axis_1e18_per_ohm_m_s": {"a": {"300 K": [0.097, 0.96, 9.4, 80], "600 K": [0.088, 0.88, 8.7, 77], "900 K": [0.082, 0.82, 8.1, 73]}, "c": {"300 K": [0.014, 0.14, 1.3, 5.0], "600 K": [0.0096, 0.096, 0.89, 4.5], "900 K": [0.0071, 0.071, 0.67, 4.1]}}, "undoped_seebeck_coefficient_microvolt_per_K": {"900 K": -180}, "undoped_seebeck_coefficient_with_scattering_by_density_of_states_microvolt_per_K": {"900 K": -758}, "undoped_seebeck_coefficient_by_axis_microvolt_per_K": {"a": {"900 K": -163}, "c": {"900 K": -440}}, "undoped_conductivity_over_relaxation_time_1e18_per_ohm_m_s": {"900 K": 0.00054}, "undoped_conductivity_over_relaxation_time_by_axis_1e18_per_ohm_m_s": {"a": {"900 K": 0.00076}, "c": {"900 K": 0.0001}}, "undoped_carriers_of_each_sign_per_cm3": {"900 K": 3800000000000000.0}, "fermi_level_below_the_valence_band_top_eV": {"300 K": [-0.11, -0.05, 0.02, 0.17], "600 K": [-0.28, -0.16, -0.03, 0.17], "900 K": [-0.46, -0.28, -0.09, 0.15]}, "conductivity_mass_in_electron_masses": {"300 K": [0.41, 0.41, 0.42, 0.51], "600 K": [0.45, 0.45, 0.46, 0.53], "900 K": [0.49, 0.49, 0.5, 0.56]}, "seebeck_mass_in_electron_masses": {"300 K": [1.9, 1.9, 1.9, 1.6], "600 K": [1.8, 1.8, 1.8, 1.5], "900 K": [1.6, 1.6, 1.6, 1.4]}, "highest_power_factor_over_relaxation_time_1e10_W_per_m_K2_s": {"300 K": 25, "600 K": 53, "900 K": 76}, "doping_at_that_power_factor_per_cm3": {"300 K": 2e+20, "600 K": 3e+20, "900 K": 5e+20}, "seebeck_coefficient_at_that_power_factor_microvolt_per_K": {"300 K": 147, "600 K": 164, "900 K": 171}, "gap_of_these_bands_eV": 1.61}, "ground_state": {"method": "r²SCAN", "program": "our DFT code", "energy_above_hull_meV_per_atom": 0, "magnetic_order_without_4f_moments": "none"}, "notes_on_the_results": {"notes": ["The bands are r²SCAN's, corrected by a fit to HSE06's own levels at 60 k-points. Near the edges the fit misses a point that is left out of it by about 6 meV, on average.", "The bands have a gap of 1.61 eV, against a gap of 1.20 eV in r²SCAN. The 4f electrons of Nd are held in the core. That leaves out their moments, which would scatter the carriers, and their levels, which may lie in the gap and trap them.", "Within 0.3 eV of their top, the valence bands have maxima at Γ (one valley, shared by 2 bands).", "These bands leave out spin–orbit coupling, which our DFT code can't give with the PAW files that we made to hold 4f in the core. It would change the coefficient wherever it splits or moves a band's edge, and may well split the holes', which several bands share. In VASP's r²SCAN, the bands have a gap of 1.07 eV with it, and a gap of 1.18 eV without.", "The undoped values hang on the gap, and the coefficient above all on the assumption that electrons and holes have the same relaxation time. At 900 K they hold only for a perfect crystal, since a real one's defects can outnumber so few carriers. At 900 K the coefficient can be tens of μV/K off, since the sums count no state over 18 kT from the Fermi level. At 300 and 600 K the gap is too wide for the sums to give them."]}, "run_times": {"this_property": ["Our DFT code, r²SCAN single point with band energies, 8 runs (8 atoms, 64 k-points): from 6 s (bands at 23 k-points) to 23 s (bands at 89 k-points) on 4 vCPUs, summing to 1.9 min.", "Gaussian-process model of a hybrid's correction to the bands, 3 runs: 1 s each on 4 vCPUs (AMD EPYC), summing to 3 s.", "Our DFT code, HSE06 single point with band energies, 2 runs (8 atoms, 75 k-points, light settings): 2.5 min (bands at 20 k-points) and 6.5 min (bands at 28 k-points) on 16 vCPUs (Intel Xeon).", "BoltzTraP2, band interpolation and Boltzmann transport (8 atoms, 7 bands, 449 irreducible k-points): 10 s on 4 vCPUs (AMD EPYC).", "BoltzTraP2, band interpolation and search for valleys (8 atoms, 7 bands, 449 irreducible k-points): 9 s on 4 vCPUs (AMD EPYC).", "Together these used 2.5 vCPU-hours."]}}